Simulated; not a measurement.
{"formula": "ZnSe", "space_group": "R3m", "property": "large polarons", "method": {"name": "r²SCAN, by Fröhlich's model and Feynman's solution of it, from the band masses, the Born charges and the vibrations at Γ", "program": "dft", "known_error": "In our tests on six simple semiconductors and halides, the electrons' coupling lay within 20% of the value that follows from measurements in five (listed by Devreese, arXiv:cond-mat/0004497) and was half of it in CuCl (whose measured phonon we took from memory), and holes, edges of d or f bands and compounds of Pb, Bi or Po weren't tested."}, "notes": ["Spin–orbit coupling is left out. Where an edge is made of the levels of Se, other than s levels, it can change that carrier's mass severalfold, and the other values change with the mass.", "Masses are in electron masses, at the polar phonons' energy from each band edge, and α is the Fröhlich coupling. The model leaves out short-range forces, which can trap a carrier whatever its α.", "The remaining notes are on the crystal's structure and ground state.", "The gap in r²SCAN is typically 20 to 30% too narrow, by our tests."], "structure": {"cell": {"a": 4.004, "c": 58.965}, "sites": [["Zn", "3a", 0, 0, 0], ["Zn", "3a", 0, 0, 0.1112], ["Zn", "3a", 0, 0, 0.2224], ["Zn", "3a", 0, 0, 0.3889], ["Zn", "3a", 0, 0, 0.6112], ["Zn", "3a", 0, 0, 0.8334], ["Se", "3a", 0, 0, 0.0416], ["Se", "3a", 0, 0, 0.1528], ["Se", "3a", 0, 0, 0.264], ["Se", "3a", 0, 0, 0.4306], ["Se", "3a", 0, 0, 0.6528], ["Se", "3a", 0, 0, 0.8751]], "relaxed_in": "r²SCAN", "starting_structure": "a calculated one from the Alexandria database"}, "values": {"electron_frohlich_coupling": 0.379, "electron_polaron_binding_meV": 12, "electron_polaron_mass_m_e": 0.14, "hole_frohlich_coupling": 0.862, "hole_polaron_binding_meV": 27, "hole_polaron_mass_m_e": 1.1, "mean_longitudinal_polar_phonon_meV": 31}, "ground_state": {"method": "r²SCAN", "program": "dft", "energy_above_hull_meV_per_atom": 0, "magnetic_order": "none"}, "notes_on_the_results": {"notes": ["ε∞ is 6.37 and ε₀ is 9.40, and 1/ε∞ − 1/ε₀, as a mean over directions, is 0.0506. The longitudinal polar modes that screen most lie at about 31 meV.", "Electrons, at Γ: the conductivity mass is 0.13, and α uses ⟨√m⟩² = 0.13. Summed over the polar modes, α is 0.38, and with a mean phonon of 31 meV the length √(ħ/2mω) is 31.2 Å. The polaron is bound by 11.7 meV, and its mass is 0.14.", "Holes, at Γ: the conductivity mass is 0.90, and α uses ⟨√m⟩² = 0.66, over 3 bands. Summed over the polar modes, α is 0.86, and with a mean phonon of 31 meV the length √(ħ/2mω) is 13.7 Å. The polaron is bound by 26.8 meV, and its mass is 1.1. By direction and band, the masses run from about 0.11 to 1.8 or more, so one mass stands for them only roughly.", "Each band within 0.12 eV of an edge is calculated out to 0.4 Å⁻¹ from it, and interpolated smoothly between the calculated directions. The conductivity mass is from the carriers' mean squared speed in those bands, by Boltzmann's weights. Their kT is set to two fifths of the phonons' energy, so that a parabolic band's current would be carried at that energy.", "For the coupling and the range of masses, a band is taken as a parabola in each direction, which understates α and the polaron's mass where it flattens further out. Where it doesn't reach the phonons' energy, the parabola is fitted where it comes nearest to that, and is rough. In the coupling, a split-off band counts by its Boltzmann factor at 300 K, or is left out if it's over 0.04 eV away and flat in some direction. A polaron's mass is the conductivity mass times the factor that Feynman's whole solution gives for the ellipsoid that best fits its band."]}, "run_times": {"this_property": ["r²SCAN DFPT Γ-point phonons, permittivity and Born charges with their ground state (12 atoms, 64 k-points, 432-point k-mesh for the density and further k-points of its own for the field's response): 1.7 min on 16 vCPUs (AMD EPYC).", "r²SCAN single point with band energies (12 atoms, 49 k-points, bands at 56 k-points): 31 s on 4 vCPUs (AMD EPYC).", "Together these used 29 vCPU-minutes."]}}